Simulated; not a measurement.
{"formula": "Bi2Mo3O12", "space_group": "C2/c", "property": "refractive index and optical absorption", "method": {"name": "r²SCAN with spin–orbit coupling, by independent particles, with the shift that would give HSE06's gap without the coupling, and without excitons, local fields or phonons", "program": "dft", "known_error": "In our tests it missed 15 measured gaps of compounds of Tl, Pb or Bi by 0.4 eV on average, mostly too low, and eight refractive indices were 4% too high."}, "notes": ["Each transition is smeared by 0.1 eV, which limits how well an onset is placed.", "The onsets share the error of HSE06's gap. In our tests on 25 oxides of early transition metals to which it gave 2 to 4 eV, HSE06 missed the measured gap, mostly an edge of absorption, by 0.4 eV on average, and was usually too wide.", "The remaining notes are on the crystal's structure and ground state.", "With spin–orbit coupling a gap in r²SCAN is usually too narrow, so it needn't be nearer the real one than the gap without."], "caution": "The crystal's structure or ground state is in some doubt; see the notes after the results.", "structure": {"cell": {"a": 7.685, "b": 11.733, "c": 11.493, "beta": 108.81}, "sites": [["Bi", "8f", 0.1665, 0.1153, 0.093], ["Mo", "4e", 0, 0.8757, 0.25], ["Mo", "8f", 0.1449, 0.393, 0.5524], ["O", "8f", 0.0579, 0.4614, 0.9211], ["O", "8f", 0.0573, 0.2902, 0.4428], ["O", "8f", 0.1166, 0.2038, 0.8848], ["O", "8f", 0.1375, 0.0455, 0.4619], ["O", "8f", 0.1709, 0.0386, 0.7218], ["O", "8f", 0.2305, 0.3208, 0.6929]], "relaxed_in": "r²SCAN", "starting_structure": "a guess, made by putting other elements into another crystal's structure, and relaxing or resizing it with learned potentials"}, "values": {"refractive_index_at_long_wavelengths": 2.32, "electronic_permittivity": 5.37, "refractive_index_at_589_nm": 2.43, "refractive_index_at_589_nm_by_polarisation": {"along b": 2.33, "at 29° from a": 2.45, "at 48° from c": 2.5}, "birefringence_at_long_wavelengths": 0.137, "birefringence_at_589_nm": 0.169, "abbe_number": 15, "onset_of_direct_absorption_at_1_per_μm_eV": 3.5, "onset_above_band_gap_eV": 0.05, "onset_of_direct_absorption_at_10_per_μm_eV": 3.73, "direct_absorption_at_589_nm_per_μm": 0, "efficiency_of_an_ideal_solar_cell_0.5_μm_thick_by_direct_absorption_percent": 1.2}, "ground_state": {"method": "r²SCAN", "program": "dft", "energy_above_hull_meV_per_atom": 0, "magnetic_order": "none"}, "notes_on_the_results": {"notes": ["Every transition is moved up by 0.79 eV, which without the coupling would make the least direct gap 3.78 eV, as in HSE06. The coupling narrows r²SCAN's least direct gap by 0.28 eV, to 2.72 eV, which the shift makes 3.50 eV. It narrows r²SCAN's band gap by 0.29 eV, and the same change turns the 3.74 eV in HSE06 into 3.45 eV.", "The polarisations' onsets lie close together: their spread, from where one reaches 1 per μm to where all do, is 0.03 eV.", "Up to 11 eV, the mean ε₂, smoothed, has peaks of 6.9 at 5.7 eV and 6.0 at 8.6 eV.", "Without the coupling, by the same functional and shift, absorption would reach 1 per μm at 3.78 eV, which is 0.04 eV above its band gap of 3.74 eV; the spread between polarisations would be 0.21 eV; the index at 589 nm would be 2.38; the Abbe number would be 17.5; a film's efficiency would be 0.3%.", "The remaining notes are on the crystal's structure and ground state.", "The ground state's band edges weren't searched for again with spin–orbit coupling, so its gap with that may be too wide.", "Without spin–orbit coupling, a wide gap in r²SCAN of an oxide of Bi is typically within about 10% of the measured edge of absorption."]}, "run_times": {"this_property": ["r²SCAN single point (34 atoms, 18 k-points): 29 s on 4 vCPUs (AMD EPYC).", "r²SCAN single point (34 atoms, 96 k-points): 18 s on 16 vCPUs (AMD EPYC).", "HSE06 single point with band energies (34 atoms, 18 k-points, bands at 5 k-points): 73 s on 16 vCPUs (AMD EPYC).", "r²SCAN+SOC single point with band energies (34 atoms, 18 k-points, with a search for the band edges over many further k-points): 38 s on 16 vCPUs (AMD EPYC).", "r²SCAN+SOC single point with independent-particle optics (34 atoms, 45 k-points, 360-point k-mesh for the optics, 268 empty bands): 58 min on 32 vCPUs (AMD EPYC).", "r²SCAN single point with independent-particle optics, 2 runs (34 atoms, 45 k-points, 134 empty bands): 4.7 min (360-point k-mesh for the optics) and 6.3 min on 16 vCPUs (AMD EPYC).", "Together these used 35 vCPU-hours."]}}